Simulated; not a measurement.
{"material": "amorphous Zr₇₅Al₁₈Ta₇ oxide", "family": "amorphous high-κ oxides", "design": {"base": "Zr", "second": "Ta", "second_percent": 7, "third": "Al", "third_percent": 18, "fourth": null, "fourth_percent": 0, "nitrogen": 0}, "nominal_atomic_percent": {"Al": 6.11, "O": 66.04, "Ta": 2.38, "Zr": 25.47}, "method": "One cell of this glass, which learned potentials quenched from the melt and DFT then relaxed. One cell's values scatter about the glass's. Springs kept the hot anions from pairing. So fast a quench leaves more disorder than a real glass has, and the composition may really crystallise or unmix. VASP then calculated the cells in r²SCAN+rVV10 at one k-point, without spin. A cell counts as relaxed if no force is over 0.15 eV/Å. A learned potential proposes how the ions follow a strain or a field, and directions in which it slides are pinned. That can leave one cell's modulus a fifth too high. The moduli are Voigt's averages, an upper bound. Neighbours are counted within 1.32 times the cation's usual distance to its three nearest anions, and their means are over the cations. The mean bond length averages each kind of bond's median. The formation energy is from the elements' crystals and molecules, whose runs had their own cutoff and k-meshes, with no correction. The electrons' responses are plain r²SCAN's. The spectrum is of independent electrons on a finer mesh, with the empty bands raised by HSE06's shift. Tauc's line is fitted where α is 30,000 to 200,000 per cm, and no gap is given where it ends well below the cells' lowest transitions. The index is at 633 nm, from ε∞ in a finite field, with that spectrum's dispersion.", "check_against_measurements": {"summary": "Against measurements on dense films and bulk glasses of oxides and oxynitrides, this method's mean error, and its root-mean-square error in a change, were: density 1% low and 5% (45 cases); Young's modulus 18% low and 21% (29 cases); index 1% high and 3% (34 cases); dielectric constant κ 3% low and 37% (76 cases); Tauc gap 13% low and 23% (31 cases, and 1 with no value). Over amorphous materials of all sorts, they were 1% high and 2% for 50 bond lengths, and 1% high and 13% for 53 coordination numbers. No formation energy or thermal conductivity was compared.", "properties": {"density": {"bar": "met", "least_change_taken_as_resolved": "12%"}, "Young's modulus": {"bar": "missed, with an error in a change of 21% (23% among films), against a bar of 11% and 64% for predicting no change", "least_change_taken_as_resolved": "26%"}, "refractive index": {"bar": "missed, with an error in a change of 4.1% among films, against a bar of 3.5% and 19% for predicting no change", "least_change_taken_as_resolved": "7%"}, "dielectric constant κ": {"bar": "missed, with an error in a change of 37% (45% among films), against a bar of 15% and 90% for predicting no change", "least_change_taken_as_resolved": "57%"}, "Tauc gap": {"bar": "missed, with an error in a change of 23%, against a bar of 9% and 39% for predicting no change", "least_change_taken_as_resolved": "26%"}, "mean bond length": {"bar": "missed, with an error in a change of 2.7% among films, against a bar of 2% and 22% for predicting no change", "least_change_taken_as_resolved": "4%"}, "mean coordination number": {"bar": "missed, with an error in a change of 13% (15% among films), against a bar of 10% and 69% for predicting no change", "least_change_taken_as_resolved": "17%"}}}, "known_limit": "In the comparison with measurements, five of nine films with much La or Zr had a calculated κ of 1.6 to 1.8 times the measured one, though two of LaLuO₃ had a third too little. So a rise in κ that comes from adding either may not be real.", "atoms_in_the_cell": {"Al": 6, "O": 64, "Ta": 2, "Zr": 25}, "density_g_per_cm3": 5.329, "youngs_modulus_gpa": 122.668, "mean_coordination": 6.152, "mean_bond_length_angstrom": 2.082, "formation_energy_ev_per_atom": -3.532, "static_dielectric_constant": 21.083, "refractive_index": 2.112, "tauc_gap_ev": 5.09, "bulk_modulus_gpa": 80.873, "shear_modulus_gpa": 49.177, "electronic_dielectric_constant": 4.314, "hse06_gap_between_levels_at_gamma_ev": 4.973, "failures": [], "structure_from_the_learned_potential": {"cubic_cell_side_angstrom": 10.678, "positions_angstrom": {"Al": [[5.694, 3.537, 5.855], [3.15, 1.83, 7.039], [0.788, 6.318, 7.917], [8.78, 0.981, 8.055], [7.353, 4.817, 7.949], [6.966, 10.58, 3.87]], "O": [[0.948, 3.025, 1.84], [8.474, 2.182, 4.395], [3.732, 0.856, 3.499], [10.153, 6.06, 1.373], [0.296, 7.539, 6.611], [5.692, 3.37, 4.107], [1.812, 2.981, 7.097], [10.603, 4.775, 6.729], [5.708, 0.839, 0.03], [2.716, 8.552, 5.185], [5.681, 9.433, 3.391], [2.883, 3.346, 4.704], [5.856, 8.533, 0.485], [5.325, 8.448, 6.037], [5.043, 6.774, 4.221], [8.729, 10.118, 3.948], [8.887, 4.55, 8.725], [9.556, 1.968, 9.304], [0.546, 5.144, 9.326], [2.2, 5.661, 1.21], [9.37, 7.265, 9.632], [7.817, 8.428, 6.041], [3.16, 9.391, 10.285], [8.753, 6.285, 5.206], [0.127, 5.137, 4.201], [7.37, 7.261, 3.105], [3.367, 8.027, 2.389], [4.817, 2.488, 6.956], [6.768, 6.376, 7.494], [8.641, 9.331, 0.882], [3.504, 1.248, 8.712], [2.576, 5.87, 4.326], [6.263, 3.912, 8.98], [2.878, 1.3, 1.144], [4.213, 3.308, 10.423], [10.381, 7.986, 3.485], [3.015, 0.246, 6.269], [8.995, 3.668, 0.827], [4.433, 6.24, 9.934], [6.023, 9.203, 8.731], [3.524, 3.393, 2.291], [8.776, 10.049, 9.07], [3.401, 8.067, 7.694], [9.074, 1.2, 1.843], [9.608, 2.276, 6.841], [5.104, 5.673, 1.934], [0.31, 9.962, 5.786], [0.329, 0.149, 0.418], [6.029, 0.248, 5.388], [6.962, 1.011, 8.307], [7.468, 5.8, 0.149], [0.592, 0.498, 3.399], [2.205, 5.739, 6.876], [8.285, 4.478, 3.436], [4.879, 5.127, 5.882], [0.633, 8.509, 1.141], [6.558, 1.092, 2.669], [7.351, 4.029, 6.332], [0.957, 10.39, 8.594], [8.63, 0.033, 6.536], [0.432, 2.74, 4.788], [1.3, 2.601, 9.923], [6.212, 3.267, 1.349], [1.086, 7.86, 8.83]], "Ta": [[1.504, 4.526, 5.417], [9.283, 5.575, 10.384]], "Zr": [[9.197, 3.993, 5.263], [1.994, 2.011, 3.295], [6.742, 6.764, 5.566], [4.348, 4.788, 3.657], [9.064, 6.288, 3.055], [0.123, 3.329, 8.261], [5.659, 4.92, 0.103], [9.943, 0.973, 5.118], [7.086, 9.96, 10.352], [4.839, 1.767, 1.763], [10.06, 9.907, 2.2], [2.391, 3.815, 0.57], [3.685, 6.93, 5.953], [9.706, 8.421, 5.39], [5.366, 2.106, 9.017], [7.835, 2.762, 2.441], [4.134, 9.973, 4.774], [1.629, 7.164, 2.294], [10.437, 8.994, 9.894], [1.682, 9.173, 7.137], [5.425, 7.715, 2.331], [6.756, 9.876, 6.94], [2.261, 0.433, 10.128], [4.417, 8.136, 9.484], [10.254, 2.127, 0.526]]}}, "structure_relaxed_by_dft": {"cubic_cell_side_angstrom": 10.606, "positions_angstrom": {"Al": [[5.65, 3.439, 5.719], [3.139, 1.719, 6.874], [0.816, 6.284, 7.969], [8.73, 0.888, 8.003], [7.277, 4.739, 7.898], [6.987, 0.086, 3.891]], "O": [[0.939, 3.178, 1.731], [8.299, 2.081, 4.385], [3.742, 0.906, 3.464], [9.961, 6.029, 1.308], [0.263, 7.531, 6.707], [5.7, 3.367, 3.952], [1.807, 2.893, 6.969], [10.561, 4.72, 6.722], [5.577, 0.792, 10.601], [2.6, 8.367, 5.092], [5.87, 9.396, 3.38], [2.87, 3.307, 4.612], [5.797, 8.394, 0.445], [5.233, 8.401, 5.911], [5.088, 6.691, 4.162], [8.689, 10.043, 3.946], [8.856, 4.482, 8.612], [9.495, 1.91, 9.238], [0.675, 5.036, 9.36], [2.211, 5.867, 1.539], [9.41, 7.158, 9.426], [7.702, 8.288, 6.107], [3.128, 9.36, 10.258], [8.716, 6.177, 5.28], [0.176, 5.167, 4.218], [7.48, 7.184, 3.145], [3.577, 8.396, 2.678], [4.779, 2.419, 6.843], [6.579, 6.268, 7.485], [8.559, 9.214, 0.893], [3.446, 1.161, 8.561], [2.606, 5.84, 4.327], [6.205, 3.823, 8.912], [2.764, 1.207, 1.235], [4.033, 3.296, 10.263], [10.4, 7.974, 3.6], [2.998, 0.133, 6.123], [8.865, 3.665, 0.747], [4.074, 6.079, 9.911], [5.896, 9.103, 8.659], [3.461, 3.454, 2.141], [8.737, 9.925, 9.036], [3.432, 8.03, 7.62], [8.975, 1.227, 1.847], [9.542, 2.2, 6.792], [5.111, 5.707, 1.866], [0.339, 9.931, 5.759], [0.29, 0.146, 0.419], [5.943, 0.302, 5.339], [6.909, 0.939, 8.26], [7.294, 5.829, 10.539], [0.588, 0.537, 3.34], [2.204, 5.693, 6.876], [8.336, 4.428, 3.415], [4.82, 5.018, 5.78], [0.706, 8.477, 1.275], [6.474, 1.117, 2.584], [7.272, 3.981, 6.268], [0.926, 10.298, 8.555], [8.583, 10.525, 6.482], [0.369, 2.775, 4.704], [1.308, 2.571, 9.856], [6.12, 3.262, 1.228], [1.25, 7.772, 8.894]], "Ta": [[1.531, 4.483, 5.413], [9.113, 5.519, 10.283]], "Zr": [[9.142, 3.948, 5.258], [1.974, 2.045, 3.155], [6.723, 6.616, 5.545], [4.304, 4.78, 3.541], [9.222, 6.234, 3.121], [0.153, 3.237, 8.207], [5.506, 4.874, 0.033], [9.888, 0.966, 5.061], [7.013, 9.867, 10.24], [4.743, 1.765, 1.707], [9.959, 9.83, 2.201], [2.261, 4.152, 0.442], [3.712, 6.857, 5.934], [9.593, 8.432, 5.496], [5.271, 2.048, 8.924], [7.703, 2.792, 2.41], [4.093, 9.783, 4.505], [1.847, 7.429, 2.647], [10.437, 8.88, 9.872], [1.726, 9.123, 7.083], [5.659, 7.682, 2.363], [6.601, 9.783, 6.857], [2.221, 0.492, 10.069], [4.284, 8.025, 9.478], [10.169, 2.131, 0.533]]}}, "run_times": ["melt and quench on the learned potential PET-MAD-S 1.6 (with VASP's single points, to correct its pressure), 6 runs (97 to 103 atoms): 3,567 to 8,578 s each on 4 vCPUs (AMD EPYC, Intel Xeon).", "r²SCAN+rVV10 relaxation in VASP, 6 runs (97 to 103 atoms): 283 to 1,704 s each on 16 vCPUs (AMD EPYC, Intel Xeon).", "r²SCAN response to a field in VASP, 4 runs (97 to 103 atoms): 700 to 1,760 s each on 16 vCPUs (AMD EPYC, Intel Xeon).", "r²SCAN+rVV10 force constants in VASP, 4 runs (97 to 103 atoms): 369 to 607 s each on 16 vCPUs (AMD EPYC).", "r²SCAN+rVV10 elastic constants in VASP, 6 runs (97 to 103 atoms): 564 to 1,498 s each on 16 vCPUs (AMD EPYC, Intel Xeon).", "HSE06 levels in VASP, 4 runs (97 to 103 atoms): 158 to 327 s each on 16 vCPUs (AMD EPYC, Intel Xeon).", "r²SCAN optical spectrum in VASP, 4 runs (97 to 103 atoms): 699 to 1,056 s each on 16 vCPUs (AMD EPYC, Intel Xeon)."]}